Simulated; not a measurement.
{"formula": "In2SiF8", "space_group": "C2/m", "property": "band gap under pressure", "method": {"name": "r²SCAN+rVV10, from cells of slightly less and more volume with the shape and atoms relaxed, at 0 K", "program": "dft", "known_error": "In our tests of r²SCAN on nine mostly stiff crystals without moments, the gap's dE/d ln V was on average 1.0 eV from the measured one and its dE/dP 7 meV per GPa, though a soft crystal's error per GPa can be many times that."}, "notes": ["The remaining notes are on the crystal's structure and ground state.", "The gap of a halide in r²SCAN+rVV10 is typically 25 to 35% too narrow, by our tests."], "caution": "Some of these results are doubtful; see the notes after them.", "structure": {"cell": {"a": 10.659, "b": 4.746, "c": 6.274, "beta": 94.14}, "sites": [["In", "4i", 0.1226, 0, 0.48], ["Si", "2a", 0, 0, 0], ["F", "4i", 0.1287, 0, 0.848], ["F", "4i", 0.3122, 0, 0.4648], ["F", "8j", 0.0715, 0.2428, 0.1621]], "relaxed_in": "r²SCAN+rVV10", "starting_structure": "a calculated one from the Alexandria database"}, "values": {"gap_slope_with_pressure_meV_per_GPa": 15.6, "gap_slope_with_log_volume_eV": -0.71, "least_direct_gap_slope_with_log_volume_eV": -1.53, "hydrostatic_bulk_modulus_GPa": 45.9}, "ground_state": {"method": "r²SCAN+rVV10", "program": "dft", "energy_above_hull_meV_per_atom": 82, "band_gap_eV": 2.48, "magnetic_order": "none"}, "notes_on_the_results": {"notes": ["With 2% less and more volume (steps of 0.02 in ln V), and the shape and atoms relaxed, the pressure changes by +0.97 and −0.87 GPa, which is a bulk modulus of 45.9 GPa. Each 1% of volume changes a by 0.46%, b by 0.34% and c by 0.20%, and the angles too.", "The r²SCAN+rVV10 gap changes by +14 meV when squeezed and by −15 meV when stretched, so dE/d ln V is −0.71 eV and dE/dP is 15.6 meV per GPa.", "The least direct gap changes by +31 meV when squeezed and by −31 meV when stretched, so its dE/d ln V is −1.53 eV and its dE/dP is 33.3 meV per GPa.", "A small strain leads to a lower energy, so the structure may be unstable, and these results are for it with its symmetry kept.", "A slope of under 1 eV in the volume is within the method's error, so even its sign is unsure."]}, "run_times": {"this_property": ["r²SCAN+rVV10 relaxation in a fixed cell, 9 runs (11 atoms, 240 k-points): from 9 s (1 step) to 18 s (6 steps) on 16 vCPUs (AMD EPYC), summing to 2.0 min.", "r²SCAN+rVV10 single point with band energies, 3 runs (11 atoms, 60 k-points, bands at 65 k-points): 10 to 15 s each on 4 vCPUs (AMD EPYC), summing to 36 s.", "Together these used 34 vCPU-minutes."]}}